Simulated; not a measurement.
{"formula": "CaRhSn", "space_group": "P4/nmm", "property": "Bader charges", "method": {"name": "r²SCAN, with Bader's analysis of the density", "program": "our DFT code", "known_error": "In our tests on over 100 crystals, our DFT code's and VASP's mean charges of an element differed by 0.01 e in the median, and by about 0.3 e at most, in perchlorates, where our DFT code's match a calculation with all the electrons."}, "notes": ["A Bader charge is not an oxidation state: in a salt it's usually smaller, and in an alloy it also counts how the atoms share the space.", "Our own script averages the atoms' charges, and gives any maximum of the density on a bond between two like atoms of a non-metal or metalloid to those atoms.", "Electrons between the atoms, as in an electride, count as an atom's unless the density has a maximum there.", "The values leave out spin–orbit coupling."], "caution": "The crystal's structure or ground state is in some doubt; see the notes after the results.", "structure": {"origin_choice": 2, "cell": {"a": 4.447, "c": 7.047}, "sites": [["Ca", "2c", 0.25, 0.25, 0.3089], ["Rh", "2a", 0.75, 0.25, 0], ["Sn", "2c", 0.25, 0.25, 0.7901]], "relaxed_in": "r²SCAN", "starting_structure": "a calculated one from the Alexandria database"}, "values": {"mean_charges_e": {"Ca": 1.36, "Rh": -0.9, "Sn": -0.46}, "mean_basin_volumes_Å3": {"Ca": 15.1, "Rh": 21.7, "Sn": 32.9}}, "ground_state": {"method": "r²SCAN", "program": "our DFT code", "energy_above_hull_meV_per_atom": 18, "magnetic_order": "none"}, "notes_on_the_results": {"notes": ["The remaining notes are on the crystal's structure and ground state.", "The crystal lies 18 meV per atom above another structure of this formula, one from OQMD in space group Pnma."]}, "run_times": {"this_property": ["Our DFT code, r²SCAN single point with Bader charges (6 atoms, 640 k-points): 16 s on 4 vCPUs (AMD EPYC)."]}}